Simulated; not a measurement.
{"formula": "C6H4B2Cl6N2Se", "space_group": "C2/c", "property": "spin–orbit splittings at the band edges", "method": {"name": "r²SCAN with spin–orbit coupling", "program": "dft", "known_error": "In our tests on 11 semiconductors with no atom heavier than tellurium, r²SCAN's split-off energies were typically 5% under the measured ones (in Carrier and Wei, arXiv:cond-mat/0403409), while its gaps are usually too narrow, and its spin splittings have had only one test against measurement (Sakano et al., arXiv:1205.3005)."}, "notes": ["The bands, and so the gap, were made self-consistent with spin–orbit coupling, with no atom moved.", "The crystal has an inversion, which with time reversal keeps every level twofold, so no band's spins are split."], "caution": "The crystal's structure or ground state is in some doubt; see the notes after the results.", "values": {"r²SCAN_gap_without_the_coupling_eV": 1.98, "r²SCAN_gap_with_the_coupling_eV": 1.97, "valence_top_at": "Γ", "conduction_bottom_at": "Γ", "valence_spin_splitting_meV": 0, "valence_spin_splitting_coefficient_α_eV_Å": 0, "conduction_spin_splitting_meV": 0, "conduction_spin_splitting_coefficient_α_eV_Å": 0}, "structure": {"cell": {"a": 14.785, "b": 11.491, "c": 9.764, "beta": 127.17}, "sites": [["C", "8f", 0.0392, 0.0078, 0.2305], ["C", "8f", 0.0399, 0.1988, 0.7308], ["C", "8f", 0.0791, 0.0932, 0.7105], ["H", "8f", 0.0681, 0.0905, 0.2163], ["H", "8f", 0.1387, 0.0932, 0.6809], ["B", "8f", 0.1545, 0.3445, 0.6815], ["N", "8f", 0.0696, 0.306, 0.7181], ["Se", "4e", 0, 0.5791, 0.25], ["Cl", "8f", 0.1031, 0.2958, 0.4673], ["Cl", "8f", 0.1548, 0.493, 0.194], ["Cl", "8f", 0.2033, 0.2123, 0.1496]], "relaxed_in": "r²SCAN+rVV10", "starting_structure": "a measured one from the Crystallography Open Database"}, "ground_state": {"method": "r²SCAN+rVV10", "program": "dft", "energy_above_hull_meV_per_atom": 192, "magnetic_order": "none"}, "notes_on_the_results": {"notes": ["Without the coupling, neither edge is a threefold level that lies clear of the other bands, so no split-off energy is given.", "The remaining notes are on the crystal's structure and ground state.", "In our tests on crystals of molecules, so narrow a gap in r²SCAN+rVV10 was typically 25 to 40% narrower than HSE06's, which may itself be too narrow."]}, "run_times": {"this_property": ["r²SCAN single point, 2 runs (42 atoms): 16 s (16 k-points) and 46 s (60 k-points) on 4 vCPUs (Intel Xeon 6975P-C).", "r²SCAN single point with band energies, 2 runs (42 atoms, 16 k-points): 33 s (bands at 5 k-points) and 2.1 min (bands at 68 k-points) on 4 vCPUs (Intel Xeon).", "r²SCAN+SOC single point with band energies (42 atoms, 16 k-points, with a search for the band edges over many further k-points): 20 s on 16 vCPUs (AMD EPYC).", "Together these used 20 vCPU-minutes."]}}